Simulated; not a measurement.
{"formula": "CaCeCu2Ge2", "space_group": "P-3m1", "property": "Bader charges", "method": {"name": "r²SCAN, with Bader's analysis of the density", "program": "our DFT code", "known_error": "In our tests on over 100 crystals, our DFT code's and VASP's mean charges of an element differed by 0.01 e in the median, and by about 0.3 e at most, in perchlorates, where our DFT code's match a calculation with all the electrons."}, "notes": ["A Bader charge is not an oxidation state: in a salt it's usually smaller, and in an alloy it also counts how the atoms share the space.", "Our own script averages the atoms' charges, and gives any maximum of the density on a bond between two like atoms of a non-metal or metalloid to those atoms.", "Electrons between the atoms, as in an electride, count as an atom's unless the density has a maximum there.", "The remaining notes are on the crystal's structure and ground state.", "r²SCAN leaves the 4f electron of trivalent Ce at the Fermi level, which can make an insulator a metal. A partly filled 4f shell has several states in r²SCAN, and a calculation can end in one that is up to 0.1 eV per atom above the lowest."], "caution": "The crystal's structure or ground state is in some doubt; see the notes after the results.", "values": {"mean_charges_e": {"Ca": 1.42, "Ce": 1.51, "Cu": -0.4, "Ge": -1.06}, "mean_basin_volumes_Å3": {"Ca": 14.0, "Ce": 20.2, "Cu": 18.0, "Ge": 25.4}}, "structure": {"cell": {"a": 4.245, "c": 7.76}, "sites": [["Ca", "1a", 0, 0, 0], ["Ce", "1b", 0, 0, 0.5], ["Cu", "2d", "1/3", "2/3", 0.2502], ["Ge", "2d", "1/3", "2/3", 0.7351]], "relaxed_in": "r²SCAN", "starting_structure": "a calculated one from the Alexandria database"}, "ground_state": {"method": "r²SCAN", "program": "our DFT code", "energy_above_hull_meV_per_atom": 0, "magnetic_order": "antiferromagnetic", "kind_of_order_is_decided_in_this_method": false}, "notes_on_the_results": {"notes": ["The remaining notes are on the crystal's structure and ground state.", "The magnetic order is undecided, since the lowest states are too close to rank with confidence. Only some starts reach its moments, and DFT often gives such a metal moments that the real one lacks, so this one's may not be real."]}, "run_times": {"this_property": ["Our DFT code, r²SCAN single point with Bader charges (24 atoms, 288 k-points, spin-polarised): 4.0 min on 32 vCPUs (Intel Xeon)."]}}